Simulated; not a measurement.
{"formula": "K6HgBr8", "space_group": "R-3", "property": "electric field gradients and quadrupole couplings", "method": {"name": "r²SCAN+rVV10", "program": "dft", "known_error": "These runs use's own PAW data, which differ from the ground state's."}, "notes": ["The gradients are for atoms at rest. Vzz is the tensor's principal value of largest size. A coupling is the size of eQVzz/h, for the isotope's tabulated quadrupole moment Q (Stone, IAEA, INDC(NDS)-0833, 2021). A site's number counts its element's sites in the structure's order.", "Spin–orbit coupling is left out, which can move the gradients at and beside Hg. In our tests it moved some heavy elements' by next to nothing, and Bi's in Bi₂Se₃ by over half.", "We haven't compared a gradient at Hg with measurement, so the known error doesn't cover it.", "The remaining notes are on the crystal's structure and ground state.", "The gap of a halide in r²SCAN+rVV10 is typically 25 to 35% too narrow, by our tests."], "values": {"sites": {"K": {"Vzz_1e21_V_per_m2": -0.7, "asymmetry": 0.7, "isotope": "39K", "quadrupole_coupling_size_MHz": 1.02, "highest_NQR_line_MHz": 0.553}, "Hg": {"Vzz_1e21_V_per_m2": -0.39, "asymmetry": 0.0, "Vzz_axis": "along c", "isotope": "201Hg", "quadrupole_coupling_size_MHz": 3.67, "highest_NQR_line_MHz": 1.84}, "Br1": {"Vzz_1e21_V_per_m2": 1.2, "asymmetry": 0.0, "isotope": "79Br", "quadrupole_coupling_size_MHz": 8.97, "highest_NQR_line_MHz": 4.48}, "Br2": {"Vzz_1e21_V_per_m2": 19.7, "asymmetry": 0.17, "isotope": "79Br", "quadrupole_coupling_size_MHz": 147, "highest_NQR_line_MHz": 73.7}}}, "structure": {"cell": {"a": 9.537, "c": 19.033}, "sites": [["K", "18f", 0.0166, 0.4003, 0.9218], ["Hg", "3a", 0, 0, 0], ["Br", "6c", 0, 0, 0.3418], ["Br", "18f", 0.0094, 0.2485, 0.0862]], "relaxed_in": "r²SCAN+rVV10", "starting_structure": "a calculated one from the Alexandria database"}, "ground_state": {"method": "r²SCAN+rVV10", "program": "dft", "energy_above_hull_meV_per_atom": 40, "magnetic_order": "none"}, "run_times": {"this_property": ["r²SCAN+rVV10 single point with electric field gradients (15 atoms, 80 k-points): 22 s on 4 vCPUs (Intel Xeon)."]}}